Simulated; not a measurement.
{"formula": "Mn2F7", "space_group": "C2/c", "property": "effective masses", "method": {"name": "r²SCAN+U+rVV10 without spin–orbit coupling or phonons, as the bare bands' conductivity masses, averaged over each edge's carriers at 300 K", "program": "The DFT code and BoltzTraP2 26.3.1", "known_error": "We have no test on magnets, whose masses depend strongly on the functional and the U."}, "notes": ["A carrier's mass is the harmonic mean over directions.", "The distance to the next band is the least at one k-point, among the states within 0.1 eV of the edge.", "The moments are held in their order, which a real crystal may have lost at 300 K. Another order, even of nearly the same energy, can halve or double a heavy mass.", "Values are capped at 50 mₑ. A heavier mass is only rough, and the interpolation's noise can make it far too light.", "These masses can depend strongly on the U, and with the same U two codes differed by a quarter in one of our tests. Real carriers in such a crystal may hop as small polarons, which are left out.", "The remaining notes are on the crystal's structure and ground state.", "In our tests on five chlorides and bromides, the gap in r²SCAN with a U was up to 1.5 eV too narrow. We have tested no fluoride, whose gap may be several eV too narrow.", "r²SCAN+U+rVV10 can choose the wrong magnetic order, or give one to a crystal that really has none."], "caution": "Some of these results are doubtful; see the notes after them.", "values": {"electron_mass_mₑ": 0.94, "electron_masses_by_direction_mₑ": {"at 22° from [101]": 0.31, "at 13° from [10−1]": "over 50", "along b": "over 50"}, "electron_mass_within_layers_mₑ": 0.62, "electron_density_of_states_mass_mₑ": 7.3, "effective_density_of_conduction_states_at_300_K_per_cm3": 4.9e+20, "distance_to_the_next_conduction_band_of_its_spin_eV": 0.48, "hole_mass_mₑ": 1.2, "hole_masses_by_direction_mₑ": {"at 22° from [101]": 0.39, "along b": "over 50", "at 13° from [10−1]": "over 50"}, "hole_mass_within_layers_mₑ": 0.78, "hole_density_of_states_mass_mₑ": 6.3, "effective_density_of_valence_states_at_300_K_per_cm3": 3.9e+20, "distance_to_the_next_valence_band_of_its_spin_eV": 0.29}, "structure": {"cell": {"a": 5.066, "b": 9.353, "c": 9.627, "beta": 100.88}, "sites": [["Mn", "8f", 0.2188, 0.0302, 0.4214], ["F", "4e", 0, 0.9671, 0.25], ["F", "8f", 0.0233, 0.4247, 0.4011], ["F", "8f", 0.0836, 0.1195, 0.0221], ["F", "8f", 0.1891, 0.3201, 0.6613]], "relaxed_in": "r²SCAN+U+rVV10 (U = 1.7 eV on Mn)", "starting_structure": "a calculated one from the Materials Project"}, "ground_state": {"method": "r²SCAN+U+rVV10", "program": "dft", "energy_above_hull_meV_per_atom": 75, "magnetic_order": "antiferromagnetic", "kind_of_order_is_decided_in_this_method": false}, "notes_on_the_results": {"notes": ["Electrons: 0.31 mₑ at 22° from [101], 190 at 13° from [10−1] and 200 along b, with a harmonic mean of 0.94. Within the layers the mass runs from 0.31 mₑ at 22° from [101] to 190 at 13° from [10−1], with a harmonic mean of 0.62. Their density-of-states mass, with all bands and valleys, is 7.25 mₑ. At the edge's own wavevector, the next band of its spin lies 0.63 eV higher. Among the states within 0.1 eV of the edge, that vertical distance falls to about 0.48 eV.", "Holes: 0.39 mₑ at 22° from [101], 84 along b and 270 at 13° from [10−1], with a harmonic mean of 1.16. Within the layers the mass runs from 0.39 mₑ at 22° from [101] to 270 at 13° from [10−1], with a harmonic mean of 0.78, or 0.77 with the heavier counted as 50. Their density-of-states mass, with all bands and valleys, is 6.26 mₑ. At the edge's own wavevector, the next band of its spin lies 0.44 eV lower. Among the states within 0.1 eV of the edge, that vertical distance falls to about 0.29 eV.", "The gap of these bands, 0.26 eV, is well under HSE06's, 0.57, but HSE06 can overstate the gaps of such compounds, so either may be the nearer.", "The real crystal may be a metal, without these band edges.", "The magnetic cell is twice as large as the crystal's primitive cell. That folds the bands, so the next band can be the same one, brought from another wavevector.", "The remaining notes are on the crystal's structure and ground state.", "Another structure of this formula, one from the Materials Project in space group P2_1, lies 50 meV per atom below the crystal.", "The magnetic order is undecided, since the lowest states are too close to rank with confidence.", "The gap depends on the order: in r²SCAN+U+rVV10 and on the same k-points, another state, with a net moment of 7.0 μB per formula unit, has a gap that is 0.06 eV narrower."]}, "run_times": {"this_property": ["r²SCAN+U+rVV10 single point with band energies, 6 runs (36 atoms, 96 k-points, spin-polarised): from 31 s (bands at 1 k-point) to 3.0 min (bands at 320 k-points) on 16 vCPUs (AMD EPYC), summing to 12 min.", "BoltzTraP2, band interpolation and Boltzmann transport (36 atoms, 8 bands, 603 irreducible k-points): 15 s on 4 vCPUs (Intel Xeon).", "Together these used 3.2 vCPU-hours."]}}